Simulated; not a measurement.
{"reaction": "GeCl3(OiPr) → GeCl2(OiPr) + Cl", "what": "Loss of Cl from trichloro(isopropoxy)germane as a radical, in the gas", "ligands": {"OiPr": "isopropoxo"}, "about": "Each species is calculated as one uncharged molecule in vacuum, in its lowest form found, whatever its form in a real solid, liquid or vapour. Molecules are chosen to fill series, and some have never been made.", "series": ["Loss of Cl from MCl3(OiPr) as a radical, in the gas", "Loss of X from Ge(OiPr)X3 as a radical, in the gas", "Loss of Cl from GeCl3Z as a radical, in the gas", "Loss of Cl from GeClₙ(OiPr)₄₋ₙ as a radical, in the gas"], "method": {"program": "The DFT code, in Gaussian basis sets, with all electrons and scalar relativity (X2C).", "structures": "Shapes, conformers and spins were searched with the learned potential OrbMol-v2. The lowest few of each spin were then relaxed in PBE0-D3(BJ), which also gave the harmonic vibrations. That used x2c-TZVPPall on C and H, and the energies' basis on other atoms.", "energies": "Single points on those structures, each with a search for lower electronic states, in x2c-TZVPPall (quadruple zeta from K on) with added diffuse functions, and with no counterpoise correction. Open shells are unrestricted, and so is a singlet where that lowers it. Each species has the spin that is lowest in ωB97M-V, which is the main method. ωB97M(2) is a double hybrid.", "CCSD(T)": "On restricted Hartree–Fock orbitals, in x2c-TZVPPall, plus MP2's change on going to x2c-QZVPPall with added diffuse functions. Hf to Hg instead have cc-pwCVTZ-PP and cc-pwCVQZ-PP, with core potentials. The valence is correlated, with any shells just under it, and the rest is frozen. It isn't extrapolated to a complete basis.", "thermal_terms": "An ideal gas at 1 bar, of rigid rotors with PBE0-D3(BJ)'s unscaled harmonic vibrations. The entropy of modes under about 100 cm⁻¹ is damped by Grimme's formula. Only one conformer counts, so entropies and free energies of floppy molecules are rough. All the methods share these terms, and the spin–orbit shift.", "charges_and_bond_orders": "Intrinsic charges and spin populations come from the DFT code's own form of intrinsic atomic orbitals, and bond orders are Wiberg–Mayer indices in similar orbitals.", "spin_orbit_coupling": "Only degenerate radicals' first-order lowering is counted, from their PBE0 orbitals, or for a free atom from the DFT code's built-in PBE atom."}, "check_against_measurements": "On 36 measured main-group bond enthalpies (nearly all to H, halogens or alkyls, and none of them to Ga or In), ωB97M-V is off by a mean of 10 kJ/mol (3.1%), and passes the marks that were set beforehand. Its changes between like molecules are 18% off, and 40 of the 40 clear ones have the right sign. The other methods' mean errors are PBE0-D3(BJ) 4.7% on 39, r²SCAN-D4 5.4% on 39, ωB97M(2) 3.3%, CCSD(T) 3.3% on 38. Cases that the two ωB97M functionals were probably fitted to don't count for those.", "check_of_the_search": "Of 139 random reactions that were searched again, with 2.5 times the effort and other random starts, 0 of 263 species and 2 of 32 saddles came out over 4 kJ/mol lower. The largest fall in a barrier was 41 kJ/mol (13%). The reaction enthalpies moved by a mean of 0.1 kJ/mol (0.04%). That leaves out 1 whose repeat hadn't ended.", "products_less_reactants": {"enthalpy_at_298_K_kJ_per_mol": {"ωB97M-V": 377.2, "PBE0-D3(BJ)": 371.2, "r²SCAN-D4": 367.2, "ωB97M(2)": 383.3, "CCSD(T)": 381.2}, "agreement": "The 5 values agree on its sign. They span 16 kJ/mol, or 4% of ωB97M-V's.", "its_parts_kJ_per_mol": {"ωB97M-V electronic energy": 384.0, "spin–orbit shift": -3.7, "PBE0-D3(BJ) zero-point energy": -5.6, "heating to 298 K": 2.4}, "PBE0-D3(BJ)_entropy_at_298_K_J_per_mol_K": 147, "ωB97M-V_Gibbs_energy_at_1_bar_kJ_per_mol": {"298 K": 333, "500 K": 303, "700 K": 273}, "D3(BJ)_dispersion's_part_of_PBE0's_value_kJ_per_mol": 8.2}, "the_broken_bond_in_PBE0-D3(BJ)": {"ligand": "Cl", "distances_Å": {"Ge–Cl": 2.126}, "bond_order": 0.87, "relaxed_force_constant_N_per_m": 259, "ligand's_intrinsic_charge_e": -0.29, "ligand's_Bader_charge_e": -0.53, "electronic_energy_to_part_the_unrelaxed_fragments_kJ_per_mol": 385, "their_relaxation_afterwards_kJ_per_mol": {"the rest": -8, "the ligand": 0}}, "ceilings_on_the_rate": {"method": "A rough ceiling, as no path was searched: the equilibrium constant, times the rate at which the two products would rejoin if every collision of hard spheres 5 Å across did so, and at most kT/h. A barrier to rejoining, a change of spin or the need to line up makes the real rate lower, perhaps by powers of ten. It's the forward rate alone, in the high-pressure limit, so a small molecule at a reactor's pressure can be far slower, and a surface far faster. The rates aren't checked against measurements, and an error of 10 kJ/mol changes one 8-fold at 300 °C. The methods share their entropies, whose error can be tenfold too, and isn't in the spread.", "200 °C": {"log10_of_the_rate_per_s": {"ωB97M-V": -24.1, "PBE0-D3(BJ)": -23.4, "r²SCAN-D4": -23.0, "ωB97M(2)": -24.8, "CCSD(T)": -24.5}, "spread_across_methods_in_powers_of_ten": 1.8, "in_ωB97M-V": {"set_by": "the products' parting", "ΔH_kJ_per_mol": 377, "log10_of_the_prefactor_of_exp(−ΔH/RT)_per_s": 17.6}}, "300 °C": {"log10_of_the_rate_per_s": {"ωB97M-V": -16.8, "PBE0-D3(BJ)": -16.3, "r²SCAN-D4": -15.9, "ωB97M(2)": -17.4, "CCSD(T)": -17.2}, "spread_across_methods_in_powers_of_ten": 1.5, "in_ωB97M-V": {"set_by": "the products' parting", "ΔH_kJ_per_mol": 377, "log10_of_the_prefactor_of_exp(−ΔH/RT)_per_s": 17.5}}, "400 °C": {"log10_of_the_rate_per_s": {"ωB97M-V": -11.8, "PBE0-D3(BJ)": -11.3, "r²SCAN-D4": -11.0, "ωB97M(2)": -12.2, "CCSD(T)": -12.1}, "spread_across_methods_in_powers_of_ten": 1.2, "in_ωB97M-V": {"set_by": "the products' parting", "ΔH_kJ_per_mol": 377, "log10_of_the_prefactor_of_exp(−ΔH/RT)_per_s": 17.5}}}, "species": [{"species": "GeCl3(OiPr)", "name": "trichloro(isopropoxy)germane", "formula": "C3H7Cl3GeO", "spin": "singlet", "starts_relaxed": {"by the learned potential": 24, "by DFT, until clearly higher": 3}, "in_PBE0-D3(BJ)": {"bonds_to_the_centre": [{"ligand": "Cl", "count": 1, "distances_Å": {"Ge–Cl": 2.107}, "bond_order": 0.92, "relaxed_force_constant_N_per_m": 283, "ligand's_intrinsic_charge_e": -0.26}, {"ligand": "Cl", "count": 2, "distances_Å": {"Ge–Cl": 2.126}, "bond_order": 0.87, "relaxed_force_constant_N_per_m": 259, "ligand's_intrinsic_charge_e": -0.29}, {"ligand": "OiPr", "count": 1, "distances_Å": {"Ge–O": 1.731}, "bond_order": 0.82, "relaxed_force_constant_N_per_m": 446, "ligand's_intrinsic_charge_e": -0.36}], "angles_degrees": {"Cl–Ge–Cl": [107, 110, 111], "Cl–Ge–O": [107, 111]}, "centre's_charge_e": {"intrinsic": 1.2, "Bader": 2.13}, "dipole_moment_D": 2.04, "highest_filled_level_eV": -8.72, "orbital_gap_eV": 6.89, "zero_point_energy_kJ_per_mol": 269.9, "entropy_at_298_K_J_per_mol_K": 449, "strongest_harmonic_infrared_bands_[cm⁻¹,km/mol]": [[441, 101], [462, 83], [999, 189], [1134, 86], [3140, 62]], "atoms_Å": "Ge 0.000 0.000 0.000; Cl -0.891 0.954 -1.653; Cl -0.171 1.209 1.741; Cl 2.073 -0.307 -0.362; C 0.138 -3.652 0.690; C -0.409 -2.381 1.296; C -1.609 -2.610 2.185; O -0.818 -1.510 0.221; H 1.000 -3.439 0.057; H 0.448 -4.344 1.475; H -0.628 -4.136 0.082; H 0.381 -1.895 1.884; H -1.350 -3.277 3.009; H -2.417 -3.067 1.610; H -1.969 -1.668 2.599"}}, {"species": "GeCl2(OiPr)", "name": "dichloro(isopropoxo)germanium", "formula": "C3H7Cl2GeO", "spin": "doublet", "⟨S²⟩_in_ωB97M-V": 0.754, "starts_relaxed": {"by the learned potential": 32, "by DFT, until clearly higher": 3}, "in_PBE0-D3(BJ)": {"bonds_to_the_centre": [{"ligand": "Cl", "count": 1, "distances_Å": {"Ge–Cl": 2.174}, "bond_order": 0.9, "relaxed_force_constant_N_per_m": 206, "ligand's_intrinsic_charge_e": -0.3}, {"ligand": "Cl", "count": 1, "distances_Å": {"Ge–Cl": 2.153}, "bond_order": 0.95, "relaxed_force_constant_N_per_m": 224, "ligand's_intrinsic_charge_e": -0.27}, {"ligand": "OiPr", "count": 1, "distances_Å": {"Ge–O": 1.763}, "bond_order": 0.9, "relaxed_force_constant_N_per_m": 355, "ligand's_intrinsic_charge_e": -0.33}], "angles_degrees": {"Cl–Ge–Cl": [110], "Cl–Ge–O": [104, 109]}, "centre's_charge_e": {"intrinsic": 0.9, "Bader": 1.58}, "centre's_intrinsic_spin_population": 0.57, "dipole_moment_D": 2.74, "highest_filled_level_eV": -7.07, "orbital_gap_eV": 2.99, "zero_point_energy_kJ_per_mol": 264.3, "entropy_at_298_K_J_per_mol_K": 431, "strongest_harmonic_infrared_bands_[cm⁻¹,km/mol]": [[402, 44], [423, 61], [986, 100], [1141, 103], [3141, 46]], "atoms_Å": "Ge 0.000 0.000 0.000; Cl -0.584 -1.027 -1.825; Cl -0.561 2.074 -0.126; C 0.058 -2.760 1.898; C -1.207 -2.038 1.482; C -2.312 -2.170 2.506; O -0.963 -0.636 1.333; H 0.441 -2.346 2.832; H 0.834 -2.667 1.133; H -0.138 -3.824 2.043; H -1.554 -2.438 0.523; H -1.987 -1.768 3.468; H -3.199 -1.625 2.185; H -2.577 -3.221 2.639"}}, {"species": "Cl", "name": "chlorine atom", "formula": "Cl", "smiles": "[Cl]", "spin": "doublet", "⟨S²⟩_in_ωB97M-V": 0.752}], "run_times": ["search over shapes, conformers and spins, with the learned potential OrbMol-v2, 2 runs (14 to 15 atoms): 83 to 84 s each on 4 vCPUs (AMD EPYC).", "PBE0-D3(BJ) relaxations and vibrations, in the DFT code, 2 runs (14 to 15 atoms): 258 to 363 s each on 8 vCPUs (AMD EPYC).", "single points in four functionals, with PBE0's charges and bond orders, in the DFT code, 2 runs (14 to 15 atoms): 71 to 126 s each on 8 vCPUs (AMD EPYC).", "PBE0-D3(BJ) relaxations and vibrations, in the DFT code (1 atoms): 5 s on 4 vCPUs (Intel Xeon).", "single points in four functionals, with PBE0's charges and bond orders, in the DFT code (1 atoms): 7 s on 4 vCPUs (Intel Xeon).", "CCSD(T) in a triple-zeta basis, and MP2 in a quadruple-zeta one, in the DFT code (15 atoms): 323 s on 16 vCPUs (AMD EPYC).", "CCSD(T) in a triple-zeta basis, and MP2 in a quadruple-zeta one, in the DFT code, in which at least one calculation stopped for want of memory (14 atoms): 53 s on 16 vCPUs (AMD EPYC).", "CCSD(T) in a triple-zeta basis, and MP2 in a quadruple-zeta one, in the DFT code (14 atoms): 524 s on 32 vCPUs (AMD EPYC).", "CCSD(T) in a triple-zeta basis, and MP2 in a quadruple-zeta one, in the DFT code (1 atoms): 4 s on 4 vCPUs (AMD EPYC).", "PBE0-D3(BJ) single points of the two unrelaxed fragments, in the DFT code (14 atoms): 10 s on 4 vCPUs (AMD EPYC)."]}